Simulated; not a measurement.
{"material": "WAl12", "space_group": "Im-3 (204)", "method": "Plane-wave PAW DFT in our DFT code, on a perfect, fully ordered crystal, which may really be disordered, or stable only at another pressure or temperature. The main method, r²SCAN, relaxed it at 0 K within its space group, and searched its primitive cell for a lower electronic or magnetic state. Its Fermi surface is in r²SCAN, PBEsol, LAK (the meta-GGA of Lebeda, Aschebrock and Kümmel), HSE06 and r²SCAN with spin–orbit coupling, all from that structure and any moments, with no further search. Spin–orbit coupling is left out unless it's named. The interpolated bands were cut into sheets at a row of energies, for a thermal mean at 295 K, and Chambers's formula was summed over the electrons' semiclassical orbits on them, without magnetic breakdown. Except in any section on phonons, the scattering isn't calculated. Every state is assumed to have either the same mean free path λ or the same relaxation time, whose size then cancels from the weak-field Hall coefficient. In r²SCAN, PBEsol, LAK, HSE06 and r²SCAN with spin–orbit coupling the sheets are the program's coarser ones, since the run with the usual ones failed. The Hall tensors for assumed scattering in r²SCAN, PBEsol, LAK, HSE06 and r²SCAN with spin–orbit coupling, at 295 K, and any bands' parts of them, come instead from further runs, in which our own code summed the weak-field limit of Chambers's formula over the sheets' triangles, with no orbits. Those sheets were cut at the usual accuracy, though in r²SCAN, LAK, HSE06 and r²SCAN with spin–orbit coupling without the program's optional refinement.", "definitions": "The Hall tensor R is that of E = (R B) × J, and is negative for electrons. Its mean is a third of its trace. The Hall density is 1/|eR|, from that mean, and counts the carriers only for a single round pocket. ρλ is the resistivity times an equal path, and its mean is that of the mean conductivity. The Hall mobility is the size of the mean R over the mean resistivity, so in an anisotropic metal it mixes directions. It's left out where the anisotropy is extreme, or puts it above the mobility for every choice of axes. The ballistic conductance is per area of the named plane. x lies along a, y in the plane of a and b, and z at right angles to both.", "tests": "Our tests, as shares of a Hall tensor's largest component (or of 0.5e-10 m³/C, if that is more), for assumed scattering: in the main method, finer meshes and sheets moved about 4,000 metals' tensors at 0 K by a median 0.3%, about one in 100 by over 10%, and the worst by 56%. Our own sum over the triangles stands in for the orbits where the usual sheets failed, where ρλ differs over tenfold between directions, or where the tensors at 0 and 295 K lie very far apart. In PBEsol, VASP with BoltzTraP2 repeated 131 cells of up to 8 atoms within a median 2.5% for equal paths and 5% for equal times, though a tenth were over about 20% off, and the worst 73%. The finer settings moved the mean transverse magnetoresistance at 100 T nm by a median 0.3% of itself and up to 20%, where it's over 0.001%. HSE06's k-mesh is twice as coarse as the others', and neither it nor the phonons' meshes were tested.", "lab_check": "Our Hall coefficients missed their lab check, which was fixed beforehand for equal paths. In 15 nonmagnetic compounds at room temperature, two of them silicides and none an aluminide, the main method's differed from the measured ones by a median 59%, with one sign wrong, and 5 of 14 elements' signs were wrong too. For equal times the compounds' differed by 57%, with no sign wrong. With the phonons' own scattering they differed by 39%, with no sign wrong, in the 14 that gave a value. Most of the measurements are of films or were read off figures, and three doubtful ones were left out. Other studies of three of our worst misses, which we looked for only afterwards, differ from those used by up to tenfold and lie nearer to ours, so these figures may overstate our errors up to twofold.", "series": ["The Al–W system: Hall coefficients", "Crystals in Im-3 with 12 Al and 1 X in the primitive cell: Hall coefficients"], "doubts": ["Some of these results are doubtful; see the notes after them."], "with_the_phonons'_scattering": "Its phonons weren't calculated, so its stability is unchecked too.", "Hall_coefficient_at_295_K_for_assumed_scattering_1e-10_m3_C": {"r²SCAN": {"equal_mean_free_paths": -5.74, "equal_relaxation_times": -4.87}, "PBEsol": {"equal_mean_free_paths": -5.6, "equal_relaxation_times": -5.68}, "LAK": {"equal_mean_free_paths": -5.63, "equal_relaxation_times": -4.27}, "HSE06": {"equal_mean_free_paths": -7.05, "equal_relaxation_times": -5.4}, "r²SCAN with spin–orbit coupling": {"equal_mean_free_paths": -6.48, "equal_relaxation_times": -4.86}}, "its_mean_for_equal_paths": {"sign": "All 5 methods with a value have it negative, though they share that assumption.", "range_across_methods_1e-10_m3_C": 1.45, "as_percent_of_their_mean_size": 24.0}, "from_that_mean": {"r²SCAN": {"sign": "as of electrons", "Hall_density_1e22_per_cm3": 1.09, "Hall_density_per_atom": 0.179, "Hall_mobility_for_each_nm_of_path_cm2_V_s": 2.54}, "PBEsol": {"sign": "as of electrons", "Hall_density_1e22_per_cm3": 1.12, "Hall_density_per_atom": 0.184, "Hall_mobility_for_each_nm_of_path_cm2_V_s": 2.5}, "LAK": {"sign": "as of electrons", "Hall_density_1e22_per_cm3": 1.11, "Hall_density_per_atom": 0.183, "Hall_mobility_for_each_nm_of_path_cm2_V_s": 2.46}, "HSE06": {"sign": "as of electrons", "Hall_density_1e22_per_cm3": 0.885, "Hall_density_per_atom": 0.146, "Hall_mobility_for_each_nm_of_path_cm2_V_s": 2.95}, "r²SCAN with spin–orbit coupling": {"sign": "as of electrons", "Hall_density_1e22_per_cm3": 0.963, "Hall_density_per_atom": 0.159, "Hall_mobility_for_each_nm_of_path_cm2_V_s": 2.8}}, "by_band_in_r²SCAN_for_equal_paths": {"about": "The bands near the Fermi level, upwards in energy, but for those with next to no part. Two that a screw axis sticks together on a face of the zone count as one.", "bands": [{"percent_of_the_conductivity": 9.3, "part_of_the_mean_Hall_coefficient_1e-10_m3_C": 1.5}, {"percent_of_the_conductivity": 29.2, "part_of_the_mean_Hall_coefficient_1e-10_m3_C": 6.21}, {"percent_of_the_conductivity": 61.5, "part_of_the_mean_Hall_coefficient_1e-10_m3_C": -13.5}]}, "magnetoresistance": {"about": "The rise of the resistivity in a field, in % and to no finer than 0.001, for equal paths. It depends only on the field times the path. A mean is over fields and currents along x, y and z. These values have no lab check.", "transverse_mean": {"r²SCAN": {"100 T nm": 4.3, "1000 T nm": 100.0}, "PBEsol": {"100 T nm": 4.6, "1000 T nm": 110.0}, "LAK": {"100 T nm": 4.3, "1000 T nm": 100.0}, "HSE06": {"100 T nm": 4.4, "1000 T nm": 100.0}, "r²SCAN with spin–orbit coupling": {"100 T nm": 3.8, "1000 T nm": 100.0}}, "longitudinal_mean": {"r²SCAN": {"100 T nm": 2.5, "1000 T nm": 42.0}, "PBEsol": {"100 T nm": 2.7, "1000 T nm": 42.0}, "LAK": {"100 T nm": 2.5, "1000 T nm": 44.0}, "HSE06": {"100 T nm": 2.7, "1000 T nm": 44.0}, "r²SCAN with spin–orbit coupling": {"100 T nm": 2.2, "1000 T nm": 42.0}}}, "Fermi_surface": {"r²SCAN": {"rho_lambda_1e-16_ohm_m2": 22.6, "mean_speed_1e5_m_s": 6.26, "ballistic_conductance_1e15_S_m2": {"(001)": 0.322, "(110)": 0.336, "(111)": 0.331}}, "PBEsol": {"rho_lambda_1e-16_ohm_m2": 22.4, "mean_speed_1e5_m_s": 5.8, "ballistic_conductance_1e15_S_m2": {"(001)": 0.326, "(110)": 0.339, "(111)": 0.334}}, "LAK": {"rho_lambda_1e-16_ohm_m2": 22.9, "mean_speed_1e5_m_s": 6.41, "ballistic_conductance_1e15_S_m2": {"(001)": 0.318, "(110)": 0.332, "(111)": 0.326}}, "HSE06": {"rho_lambda_1e-16_ohm_m2": 23.9, "mean_speed_1e5_m_s": 7.02, "ballistic_conductance_1e15_S_m2": {"(001)": 0.304, "(110)": 0.318, "(111)": 0.312}}, "r²SCAN with spin–orbit coupling": {"rho_lambda_1e-16_ohm_m2": 23.2, "mean_speed_1e5_m_s": 6.1, "ballistic_conductance_1e15_S_m2": {"(001)": 0.315, "(110)": 0.328, "(111)": 0.322}}}, "at_0_K": {"Hall_coefficient_1e-10_m3_C": {"r²SCAN": {"equal_mean_free_paths": -6.71, "equal_relaxation_times": -5.16}}, "largest_change_of_a_component_with_finer_meshes_and_sheets_in_r²SCAN": {"equal_mean_free_paths": {"1e-10_m3_C": 0.007, "percent_of_the_largest_component": 0.1}, "equal_relaxation_times": {"1e-10_m3_C": 0.001, "percent_of_the_largest_component": 0.0}}}, "copper_calculated_likewise": {"Hall_coefficient_at_295_K_1e-10_m3_C": {"with_the_phonons'_scattering": {"r²SCAN": -0.399, "PBEsol": -0.389, "RPBE": -0.477}, "equal_mean_free_paths": {"r²SCAN": -0.357, "PBEsol": -0.358, "LAK": -0.35, "HSE06": -0.375}, "equal_relaxation_times": {"r²SCAN": -0.452, "PBEsol": -0.453, "LAK": -0.444, "HSE06": -0.472}}, "transverse_magnetoresistance_at_100_T_nm_percent": {"r²SCAN": 0.027, "PBEsol": 0.027, "LAK": 0.027, "HSE06": 0.028}}, "structure_in_r²SCAN": {"conventional_cell": {"lengths_A": [7.5415, 7.5415, 7.5415], "angles_deg": [90.0, 90.0, 90.0]}, "primitive_vectors_A": [[-3.7707, 3.7707, 3.7707], [3.7707, -3.7707, 3.7707], [3.7707, 3.7707, -3.7707]], "fractional_sites": [["W", 0.0, 0.0, 0.0], ["Al", 0.4944, 0.307, 0.1873], ["Al", 0.1197, 0.307, 0.8127], ["Al", 0.8803, 0.693, 0.1873], ["Al", 0.5056, 0.693, 0.8127], ["Al", 0.1873, 0.4944, 0.307], ["Al", 0.8127, 0.1197, 0.307], ["Al", 0.1873, 0.8803, 0.693], ["Al", 0.8127, 0.5056, 0.693], ["Al", 0.307, 0.1873, 0.4944], ["Al", 0.307, 0.8127, 0.1197], ["Al", 0.693, 0.1873, 0.8803], ["Al", 0.693, 0.8127, 0.5056]]}, "notes_on_the_results": {"doubts": ["In HSE06 the program warned of a possible lower state, with a gap or unpaired spins, though true metals can get that warning too. None was searched for."]}, "run_times": ["r²SCAN relaxation of the crystal, with a search for lower electronic states, in our DFT code (13 atoms): 52 s on 32 vCPUs (AMD EPYC).", "r²SCAN Fermi sheets at 295 K, with their orbits in a magnetic field, in our DFT code, in which at least one calculation stopped for want of memory: 47 s on 16 vCPUs (AMD EPYC).", "r²SCAN Fermi sheets at 295 K, with their orbits in a magnetic field, in our DFT code (13 atoms): 44 s on 16 vCPUs (AMD EPYC).", "r²SCAN Fermi sheets at 0 K, with their orbits in a magnetic field, in our DFT code, 2 runs (13 atoms): 17 to 52 s each on 16 vCPUs (AMD EPYC, AMD EPYC 9R45).", "PBEsol Fermi sheets at 295 K, with their orbits in a magnetic field, in our DFT code, in which at least one calculation stopped for want of memory: 49 s on 16 vCPUs (AMD EPYC 9755).", "PBEsol Fermi sheets at 295 K, with their orbits in a magnetic field, in our DFT code (13 atoms): 29 s on 16 vCPUs (AMD EPYC).", "LAK Fermi sheets at 295 K, with their orbits in a magnetic field, in our DFT code, in which at least one calculation stopped for want of memory: 97 s on 16 vCPUs (Intel Xeon).", "LAK Fermi sheets at 295 K, with their orbits in a magnetic field, in our DFT code (13 atoms): 30 s on 16 vCPUs (AMD EPYC).", "HSE06 Fermi sheets at 295 K, with their orbits in a magnetic field, in our DFT code, in which at least one calculation stopped for want of memory: 73 s on 16 vCPUs (Intel Xeon).", "HSE06 Fermi sheets at 295 K, with their orbits in a magnetic field, in our DFT code (13 atoms): 67 s on 16 vCPUs (Intel Xeon).", "r²SCAN with spin–orbit coupling Fermi sheets at 295 K, with their orbits in a magnetic field, in our DFT code, in which at least one calculation stopped for want of memory: 170 s on 16 vCPUs (AMD EPYC).", "r²SCAN with spin–orbit coupling Fermi sheets at 295 K, with their orbits in a magnetic field, in our DFT code (13 atoms): 31 s on 16 vCPUs (AMD EPYC).", "r²SCAN Fermi sheets at 295 K, for the sum over their triangles, in our DFT code (13 atoms): 25 s on 16 vCPUs (AMD EPYC).", "PBEsol Fermi sheets at 295 K, for the sum over their triangles, in our DFT code, 2 runs (13 atoms): 50 to 139 s each on 16 vCPUs (AMD EPYC, Intel Xeon).", "LAK Fermi sheets at 295 K, for the sum over their triangles, in our DFT code (13 atoms): 28 s on 16 vCPUs (Intel Xeon).", "HSE06 Fermi sheets at 295 K, for the sum over their triangles, in our DFT code (13 atoms): 31 s on 16 vCPUs (AMD EPYC).", "r²SCAN with spin–orbit coupling Fermi sheets at 295 K, for the sum over their triangles, in our DFT code (13 atoms): 51 s on 16 vCPUs (AMD EPYC)."]}